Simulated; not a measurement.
{"formula": "Ca3Al2Si3O12", "space_group": "Ia-3d", "property": "sound speeds, the Debye temperature, and rough estimates of the thermal conductivity", "method": {"name": "Christoffel's equation for sound, starting from the crystal as relaxed in BEEF-vdW", "program": "VASP 6.6.1", "run_in": "BEEF-vdW", "by_quantity": ["Debye temperature, longitudinal speed of sound, transverse speed of sound: BEEF-vdW, from the elastic constants"], "in_general": "The elastic constants, from strained cells in the ground state's own method, give the speeds and the Debye temperature. Cahill's model gives the conductivity of a glass, and Slack's formula a rough one for the crystal, with no scattering calculated and the anharmonicity guessed from Poisson's ratio. In our test on 51 measured crystals, with r²SCAN's elastic constants, Slack's was typically off by a factor of 2.6, either way. The ground state's own program gives the stresses. Our own scripts fit the elastic constants to them, and apply the published formulas."}, "values": {"longitudinal_sound_speed_of_a_polycrystal_in_km/s": 8.97, "shear_sound_speed_of_a_polycrystal_in_km/s": 5.29, "Debye_mean_of_the_sound_speeds_in_km/s": 5.86, "highest_sound_speed_in_any_direction_in_km/s": 9.07, "lowest_sound_speed_in_any_direction_in_km/s": 5.21, "acoustic_impedance_of_a_polycrystal_in_MRayl": 31.3, "Debye_temperature_from_the_elastic_constants_in_K": 791, "least_lattice_thermal_conductivity_at_300_K_by_Cahill's_model_in_W/(m_K)": 1.55, "lattice_thermal_conductivity_at_300_K_by_Slack's_formula_in_W/(m_K)": 7.0}, "structure": {"cell": {"a": 11.974}, "sites": [["Ca", "24c", 0.125, 0, 0.25], ["Al", "16a", 0, 0, 0], ["Si", "24d", 0.375, 0, 0.25], ["O", "96h", 0.0381, 0.0446, 0.6515]], "relaxed_in": "BEEF-vdW", "starting_structure": "a measured one from the Crystallography Open Database"}, "notes_on_the_results": {"notes": ["Sound, from the elastic constants by VASP's BEEF-vdW: in a polycrystal 8.97 km/s lengthwise and 5.29 in shear, from a bulk modulus of 151 GPa, a shear modulus of 97.6 GPa and a density of 3.49 g/cm³. Its acoustic impedance is 31.3 MRayl.", "The three waves' speeds in km/s are 9.07, 5.21 and 5.21 along a. Over all directions they range from 5.21 to 9.07.", "Debye temperature: 791 K, from a mean speed of 5.86 km/s, which is over the single crystal's directions and weights the slowest waves most.", "Cahill's model gives 1.55 W/(m K) at 300 K for the conductivity that its lattice would have as a glass, which is roughly the least that it could have.", "Slack's formula gives 7 W/(m K) at 300 K, for 80 atoms in the primitive cell and a Grüneisen parameter of 1.42, which is only guessed from Poisson's ratio, 0.23. No scattering of phonons was calculated."]}, "run_times": {"this_calculation": ["The learned potential PET-OMat, finite-difference Hessian to precondition DFT's relaxation, 2 runs (80 atoms): 21 s each on 4 vCPUs (AMD EPYC).", "VASP, BEEF-vdW relaxation in a fixed cell for the elastic constants, 2 runs (80 atoms, 3×3×3 k-mesh, 3 steps): 22 to 31 min each on 32 vCPUs (AMD EPYC).", "Together these used 29 vCPU-hours."]}}